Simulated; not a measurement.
{"formula": "Mg4Pd2Pt", "space_group": "R-3m", "property": "plasma frequency and Fermi velocity", "method": {"name": "r²SCAN", "program": "The DFT code and BoltzTraP2 26.3.1", "known_error": "In our tests on 28 metals, its plasma frequencies missed the measured ones by 13% in the median and were mostly too high, most of all in the magnets Fe and FeSn, at 1.7 and 2.6 times the measured."}, "notes": ["BoltzTraP2 interpolated the bands from 1248 irreducible k-points. The sums over the Fermi surface are at 300 K, without spin–orbit coupling. The plasma frequency is Drude's, unscreened. All electrons are taken to have one mean free path λ, which isn't calculated. Correlations that make electrons heavier are left out."], "values": {"plasma_frequency_eV": 5.81, "rms_fermi_velocity_1e5_m_per_s": 7.76, "resistivity_times_mean_free_path_1e-16_ohm_m2": 11.9, "lowest_plasma_frequency_eV": 5.73, "highest_plasma_frequency_eV": 5.85, "resistivity_times_mean_free_path_along_best_axis_1e-16_ohm_m2": 11.8, "resistivity_times_mean_free_path_along_worst_axis_1e-16_ohm_m2": 12.0}, "structure": {"cell": {"a": 4.466, "c": 21.397}, "sites": [["Mg", "6c", 0, 0, 0.1276], ["Mg", "6c", 0, 0, 0.3797], ["Pd", "6c", 0, 0, 0.2542], ["Pt", "3a", 0, 0, 0]], "relaxed_in": "r²SCAN", "starting_structure": "a calculated one from the Alexandria database"}, "ground_state": {"method": "r²SCAN", "program": "dft", "energy_above_hull_meV_per_atom": 80, "magnetic_order": "none"}, "notes_on_the_results": {"notes": ["The plasma frequency is 5.85 eV in the ab plane and 5.73 along c, with a root mean square of 5.81. On their own k-mesh, these sums have 0.38 states per eV and atom at the Fermi level.", "The resistivity times λ is 11.8 × 10⁻¹⁶ Ω m² in the ab plane and 12.0 along c, with a harmonic mean of 11.9."]}, "run_times": {"this_property": ["r²SCAN single point with band energies, 2 runs (7 atoms, 392 k-points): 13 s (bands at 88 k-points) and 16 s (bands at 169 k-points) on 4 vCPUs (AMD EPYC).", "r²SCAN single point with band energies, 5 runs (7 atoms, 392 k-points): from 8 s (bands at 512 k-points) to 22 s (bands at 320 k-points) on 16 vCPUs (AMD EPYC), summing to 61 s.", "BoltzTraP2, band interpolation and Boltzmann transport, 4 runs (7 atoms, 4 bands): from 8 s (88 irreducible k-points) to 14 s (1,248 irreducible k-points) on 4 vCPUs (AMD EPYC), summing to 44 s.", "Together these used 21 vCPU-minutes."]}}